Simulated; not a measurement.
{"formula": "Ba2Pd2As", "space_group": "C2/m", "property": "Bader charges", "method": {"name": "r²SCAN+rVV10, with Bader's analysis of the density", "program": "our DFT code", "known_error": "In our tests on over 100 crystals, our DFT code's and VASP's mean charges of an element differed by 0.01 e in the median, and by about 0.3 e at most, in perchlorates, where our DFT code's match a calculation with all the electrons."}, "notes": ["Sites are numbered by element in the order of the structure's list, and are given only where an element's atoms differ by 0.05 e or more.", "A Bader charge is not an oxidation state: in a salt it's usually smaller, and in an alloy it also counts how the atoms share the space.", "Our own script averages the atoms' charges, and gives any maximum of the density on a bond between two like atoms of a non-metal or metalloid to those atoms.", "Electrons between the atoms, as in an electride, count as an atom's unless the density has a maximum there."], "structure": {"cell": {"a": 11.519, "b": 4.547, "c": 11.794, "beta": 113.77}, "sites": [["Ba", "4i", 0.1014, 0, 0.3926], ["Ba", "4i", 0.2953, 0, 0.865], ["Pd", "4i", 0.0337, 0, 0.9017], ["Pd", "4i", 0.4114, 0, 0.3802], ["As", "4i", 0.4377, 0, 0.1751]], "relaxed_in": "r²SCAN+rVV10", "starting_structure": "a calculated one from the Alexandria database"}, "values": {"mean_charges_e": {"Ba": 1.23, "Pd": -0.8, "As": -0.87}, "charges_of_unlike_sites_e": {"Ba1": 1.18, "Ba2": 1.28, "Pd1": -0.62, "Pd2": -0.98}, "mean_basin_volumes_Å3": {"Ba": 28.7, "Pd": 28.5, "As": 26.9}}, "ground_state": {"method": "r²SCAN+rVV10", "program": "our DFT code", "energy_above_hull_meV_per_atom": 144, "magnetic_order": "none"}, "run_times": {"this_property": ["Our DFT code, r²SCAN+rVV10 single point with Bader charges (10 atoms, 384 k-points): 27 s on 16 vCPUs (Intel Xeon)."]}}